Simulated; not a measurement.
{"formula": "AgAlS2", "space_group": "I-42d", "property": "elastic stiffness", "method": {"name": "r²SCAN, from the stresses under strains of about 1% with the atoms relaxed, at 0 K", "program": "dft", "known_error": "In our tests of r²SCAN on semiconductors and insulators without moments, the bulk modulus was typically 6% from the measured one (167 crystals), and the shear modulus 4%, mostly too high (57)."}, "notes": ["The constants are the independent ones, in Voigt's notation, with x along a and y in the plane of a and b.", "The first three moduli are a polycrystal's, as Hill's means of Reuss's and Voigt's bounds, and they give the sound speeds and the Debye temperature. The hydrostatic bulk modulus is a single crystal's, in the limit of zero pressure. The minimum conductivity is Cahill's estimate of what vibrations alone would carry in the same solid fully disordered, at high temperature, and isn't the crystal's.", "An elastically stable crystal can still have unstable vibrations.", "The remaining notes are on the crystal's structure and ground state.", "r²SCAN puts Cu's and Ag's filled d levels too high, so such a compound's gap is typically 0.6 to 1.1 eV too narrow, and can close."], "values": {"bulk_modulus_GPa": 70.2, "shear_modulus_GPa": 20.6, "young_modulus_GPa": 56.2, "poisson_ratio": 0.37, "elastically_stable": true, "elastic_constants_GPa": {"C11": 92.0, "C12": 60.8, "C13": 61.2, "C33": 82.7, "C44": 24.5, "C66": 32.1}, "density_g_per_cm3": 3.89, "hydrostatic_bulk_modulus_GPa": 70.1, "bulk_modulus_bounds_GPa": [70.1, 70.3], "shear_modulus_bounds_GPa": [19.3, 21.8], "universal_anisotropy_index": 0.64, "bulk_over_shear_modulus": 3.42, "young_moduli_along_x_y_z_GPa": [41.6, 41.6, 33.7], "linear_compressibilities_along_x_y_z_per_TPa": [4.18, 4.18, 5.91], "longitudinal_sound_speed_km_per_s": 5.01, "transverse_sound_speed_km_per_s": 2.3, "mean_sound_speed_km_per_s": 2.59, "debye_temperature_K": 278, "minimum_lattice_thermal_conductivity_W_per_m_K": 0.7}, "measured": ["Measured: density 3.94 g/cm³ (chalcopyrite)."], "structure": {"cell": {"a": 5.731, "c": 10.342}, "sites": [["Ag", "4a", 0, 0, 0], ["Al", "4b", 0, 0, 0.5], ["S", "8d", 0.2952, 0.25, 0.125]], "relaxed_in": "r²SCAN", "starting_structure": "a measured one from the Crystallography Open Database"}, "ground_state": {"method": "r²SCAN", "program": "dft", "energy_above_hull_meV_per_atom": 0, "magnetic_order": "none"}, "run_times": {"this_property": ["r²SCAN relaxation in a fixed cell for the elastic constants, 2 runs (8 atoms, 5×5×5 k-mesh): 21 s (7 steps) and 27 s (6 steps) on 16 vCPUs (AMD EPYC).", "r²SCAN relaxation in a fixed cell for the elastic constants, 3 runs (8 atoms, 5×5×5 k-mesh): from 8 s (1 step) to 23 s (4 steps) on 4 vCPUs (AMD EPYC), summing to 52 s.", "Together these used 16 vCPU-minutes."]}}